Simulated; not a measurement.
{"property": "capture of carriers at a defect's level", "host": "bulk 2H-MoS₂", "formula": "MoS2", "space_group": "P6_3/mmc", "defect": "a vacancy of Mo", "symbol": "v_Mo", "level": "(0/-1)", "series": ["Capture at the levels of v_Mo in bulk 2H-MoS₂", "Capture at the (0/-1) level of v_Mo in bulk 2H-MoS₂, alone and with a neighbouring defect", "Capture at the (0/-1) level of defects on a site of Mo in bulk 2H-MoS₂", "Capture at the (0/-1) level of a vacancy on a cation's site, in several hosts"], "method": "Every value is calculated by DFT, and not measured, in our plane-wave PAW DFT code. Each is under its method's name: the screened hybrid HSE06; DD-r²SCAN, which is r²SCAN with a share of 1/ε∞ = 0.084 of unscreened exact exchange; the middle-range hybrid HISS; or plain r²SCAN, whose gap is too narrow. The cell has 120 sites, on the measured lattice (Physical Review B 65, 0921051, 2002), with one mean-value k-point and smooth cutoffs centred on 300 eV (HSE06 and HISS) and 450 eV (DD-r²SCAN and r²SCAN). Each charge's start came from a search of many sites, shapes and spins in r²SCAN and HSE06, on an earlier build. HSE06 relaxed those starts. To find two states that a downhill path joins, one charge's structure is then given the other charge and relaxed. Each method relaxed both states at those spins, and followed each along the line through the minima, with closed shells kept unpolarised. Lower electronic states were searched for at both minima's structures, and not at the other points. The points take a looser SCF tolerance than the default, which moved a test's energy by under 0.2 meV. Where the carrier leaves its orbital on the defect, the difference of the two curves is extended as a straight line. Levels have Kumagai and Oba's correction (Phys. Rev. B 89, 195205), and count from that method's own band edges. The ions beyond the cell are added, as a second vibration that a point charge displaces, to the relaxation energies, Huang–Rhys factors, light, barriers and cross-sections. Cross-sections follow Alkauskas, Yan and Van de Walle (Phys. Rev. B 90, 075202), on each method's anharmonic curves. All take HSE06's electron–phonon coupling with the bands within 26 meV of the edge, uncorrected for the cell's charge, and a point charge's Sommerfeld factor at HSE06's harmonic mean mass. That analysis is by our own code. There is no spin–orbit coupling, dispersion term, vibrational entropy or narrowing of the gap by vibrations.", "lab_check": {"result": "This kind missed most of the marks that were set before it was compared with measurements. Only its levels passed. The figures are HSE06's, mostly for Si, Ge and GaN, and no gate oxide or silicon nitride was checked.", "levels": "Passed in HSE06 and DD-r²SCAN, and missed in the other two. 55 of 57 were found, and missed by 0.13 eV on average (10% of the gap), and by up to 0.67. DD-r²SCAN's missed by 0.13, HISS's by 0.18 and r²SCAN's by 0.28. Differences within a host missed by 0.14 eV, which is 90% of their mean size, though those over 0.2 eV had the right sign in 93% of pairs. The only three in oxides (Ga₂O₃ and ZnO) were all about 0.4 eV too shallow (34 to 71% of their depth). HSE06's gaps of GaN and AlN are 8% too narrow, and the other hybrids' 5 to 16% too wide. Oxides' gaps may be further off.", "relaxation_energies": "Missed. 20 were too large by 0.17 eV on average (53% of the measured mean), as an offset and not a factor, and the other hybrids' were larger still. In GaN about 0.07 eV of that comes from how the measured ones are defined. Changes within a host were good to 28%, and those over 0.1 eV had the right sign in 96% of pairs. Ten phonon energies were 37% too low, largely as they leave out the ions beyond the cell.", "light": "Missed. All 16 energies were too low, by 0.45 eV on average (17%; DD-r²SCAN's missed by 12% and HISS's by 11%) and by up to 1.3 in ZnO, though changes over 0.2 eV within a host all had the right sign. Ten widths in GaN were within 11% on average, but their order was unreliable.", "cross_sections": "Missed badly. 30 of 44 got a value. The 16 that release under three times their relaxation energy were off by a median factor of 10, and by up to 10⁵. The other 14 were off by a median factor of about 6,000, and by up to 10¹⁰ or more, nearly all too low, as were all 7 at attractive centres.", "barriers": "Missed. The cross-sections' own had a value for only 11, which missed by 0.02 eV on average, or as much as their size. Of the 16 classical barriers on the curves, 8 were under 0.1 eV, and the rest were 0.12 to 2.3 eV. So a high barrier or a small cross-section here doesn't show that the real capture is slow."}, "known_error": "A random sample, of 69 levels of 25 defects, was repeated in HSE06 in a cell about twice as large, at one k-point. In gaps over 2 eV the levels moved by 0.3% of the gap on average, the relaxation energies by 1.5% of their mean and the barriers by 5% of theirs. In narrower gaps those were 1.3%, 7% and 27%, the last mostly in a few cases. Cross-sections typically moved under twofold, but at worst by over 10⁵ (in Ge). By the later, fuller set of those repeats, about one in nine distances between the minima, and one in seven Huang–Rhys factors, moved by 10% or more. Searching 26 crossings in all coordinates changed their barriers by about 20% of their mean, and lowered 5 by over 0.1 eV. In a small cell, VASP's HSE06 repeated 172 sums of the two relaxation energies to 0.3% of their mean in the wider gaps, and to 0.5% in the narrower. In one more it ended in another electronic state, and was 55% higher. A barrier that rests on an extended curve is rough. Searching 61 defects again, with three times the random moves, found a lower state at 7 of their 183 stable charges (4%).", "definitions": "Q is the mass-weighted distance along the straight line from the higher charge's minimum (x = 0) to the lower's (x = 1). A charge's relaxation energy is its energy at the other's structure above its own minimum. Its phonon energy is from the cell's curvature along Q about that minimum, and its Huang–Rhys factor counts the phonons in its relaxation. A barrier on the curves is the least classical energy at which the two states meet, with the carrier at its band's edge. Tunnelling or a crossing off the line can make a real activation energy far lower, and a repulsive centre's field adds to it. Marcus's is (released − λ)²/4λ, for the mean relaxation energy λ, where the two are within twofold. A capture is inverted if it releases more than the final charge's relaxation energy. Light's energies are vertical ones, between the level and that band's edge. They're given where they lie in the gap and both charges keep the carrier on the defect, and don't show that it glows. A width is at half height, for a Gaussian. It takes one vibration along the line for all those in the cell, and so is narrower than they would give wherever soft and stiff ones both take part. A cross-section is for direct capture by many phonons alone, into one final structure, and is the coefficient over √(3kT/m), with the density-of-states mass. It leaves out capture through excited or hydrogen-like states, other vibrations, Auger capture and light, so a real one can be far larger. The carrier is taken to be in its band, though many oxides trap holes by themselves. A host's atom between the sites, with an empty site beside it, has sometimes just swung aside by about 1 Å, with its bonds whole. A small v is a vacancy.", "notes_with_values_in_HSE06_unless_they_name_another_method": ["Some of these results are doubtful; see the notes after them."], "band_gap_eV": {"HSE06": 1.34, "DD-r²SCAN": 1.37, "HISS": 1.33, "r²SCAN": 0.99}, "level_above_valence_band_eV": {"HSE06": 0.16, "DD-r²SCAN": 0.17, "HISS": 0.19, "r²SCAN": 0.01}, "distance_between_the_minima_u½Å": {"HSE06": 0.59, "DD-r²SCAN": 0.48, "HISS": 0.98, "r²SCAN": 0.38}, "longest_move_of_an_atom_Å": {"HSE06": 0.03, "DD-r²SCAN": 0.03, "HISS": 0.05, "r²SCAN": 0.02}, "states": [{"charge": 0, "net_spin_μB": 0, "structure_in_HSE06": "A 6-fold site of Mo is empty. Of the host's other atoms, these have drawn together: S–S from 3.11 to 2.05 Å.", "relaxation_energy_eV": {"HSE06": 0.03, "DD-r²SCAN": 0.02, "HISS": 0.07, "r²SCAN": 0.01}, "phonon_energy_meV": {"HSE06": 25, "DD-r²SCAN": 26, "HISS": 25, "r²SCAN": 24}, "Huang_Rhys_factor": {"HSE06": 1.1, "DD-r²SCAN": 0.72, "HISS": 2.9, "r²SCAN": 0.44}}, {"charge": -1, "net_spin_μB": 1, "structure_in_HSE06": "A 6-fold site of Mo is empty. Of the host's other atoms, these have drawn together: S–S from 3.11 to 2.03 Å.", "relaxation_energy_eV": {"HSE06": 0.03, "DD-r²SCAN": 0.02, "HISS": 0.07, "r²SCAN": 0.01}, "phonon_energy_meV": {"HSE06": 26, "DD-r²SCAN": 27, "HISS": 25, "r²SCAN": 25}, "Huang_Rhys_factor": {"HSE06": 1.1, "DD-r²SCAN": 0.75, "HISS": 2.7, "r²SCAN": 0.44}}], "electron_capture": {"reaction": "v_Mo(0) + e⁻ → v_Mo(-1)", "centre": "neutral", "energy_released_eV": {"HSE06": 1.17, "DD-r²SCAN": 1.19, "HISS": 1.14, "r²SCAN": 0.98}, "barrier_on_the_curves_eV": {"HSE06": "not found, as the level stops moving", "DD-r²SCAN": "not found, as the level stops moving", "HISS": "not found, as the level stops moving", "r²SCAN": "over 2.5"}, "Marcus's_barrier_eV": {"HSE06": "over 2.5", "DD-r²SCAN": "over 2.5", "HISS": "over 2.5", "r²SCAN": "over 2.5"}, "emitted_light_eV": {"HSE06": 1.15, "DD-r²SCAN": 1.17, "HISS": 1.07, "r²SCAN": 0.97}, "its_width_at_0_K_eV": {"HSE06": 0.07, "DD-r²SCAN": 0.06, "HISS": 0.08, "r²SCAN": 0.04}, "absorbed_light_that_frees_the_carrier_eV": {"HSE06": 1.2, "DD-r²SCAN": 1.21, "HISS": 1.21}, "no_cross_section": "No usable electron–phonon coupling was obtained."}, "hole_capture": {"reaction": "v_Mo(-1) + h⁺ → v_Mo(0)", "centre": "attractive", "energy_released_eV": {"HSE06": 0.16, "DD-r²SCAN": 0.17, "HISS": 0.19, "r²SCAN": 0.01}, "barrier_rests_on_an_extended_curve_in": "DD-r²SCAN", "barrier_on_the_curves_eV": {"HSE06": 0.34, "DD-r²SCAN": "0.4 to 1.0, by where the extension begins", "HISS": 0.04, "r²SCAN": 0.0}, "Marcus's_barrier_eV": {"HSE06": 0.16, "DD-r²SCAN": 0.3, "HISS": 0.05, "r²SCAN": 0.0}, "emitted_light_eV": {"HSE06": 0.13, "DD-r²SCAN": 0.16, "HISS": 0.11}, "its_width_at_0_K_eV": {"HSE06": 0.06, "DD-r²SCAN": 0.05}, "absorbed_light_that_frees_the_carrier_eV": {"HSE06": 0.19, "DD-r²SCAN": 0.2, "HISS": 0.25}, "no_cross_section": "No usable electron–phonon coupling was obtained."}, "agreement_between_methods": {"the_level_lies": {"in the gap's lower half": "HSE06, DD-r²SCAN, HISS and r²SCAN"}, "the_electron's_capture_is": {"inverted": "HSE06, DD-r²SCAN, HISS and r²SCAN"}, "the_hole's_capture_is": {"inverted": "HSE06, DD-r²SCAN and HISS", "not inverted": "r²SCAN"}, "range_of_λ_among_the_hybrids_as_percent_of_its_mean": 129}, "atoms_in_HSE06": {"bonds_and_near_distances_that_change_most_Å_from_0_to_-1": ["S5–S6 4.638 → 4.590", "S2–S6 3.942 → 3.900", "S3–S2 3.929 → 3.894", "S3–Mo3 2.366 → 2.346", "S3–Mo1 2.326 → 2.344", "Mo4–S4 2.364 → 2.347", "S1–S2 2.048 → 2.031", "Mo2–S4 2.328 → 2.343", "Mo1–S7 2.416 → 2.404"], "shortest_distances_between_a_vacancy's_neighbours_Å": ["S–S 2.05 → 2.03 (3.11 in the perfect crystal)", "S–S 3.02 → 3.00 (3.17 in the perfect crystal)", "S–S 3.03 → 3.00 (3.17 in the perfect crystal)", "S–S 3.03 → 3.00 (3.17 in the perfect crystal)", "S–S 3.03 → 3.00 (3.17 in the perfect crystal)", "S–S 3.10 → 3.06 (3.11 in the perfect crystal)"], "columns": "atom | place at x = 0, in Å from the defect's middle | move to x = 1, in Å | moments at x = 0 and 1, in μB | Bader charges likewise", "nearest_atoms": ["S1 | 0.00 1.46 1.02 | 0.00 0.00 0.00 | 0.00 0.02 | -0.26 -0.26", "S2 | 0.00 1.46 -1.02 | 0.00 0.00 0.01 | 0.00 0.02 | -0.26 -0.26", "S5 | 1.72 -0.97 -1.55 | -0.01 0.02 0.02 | 0.01 0.05 | -0.61 -0.62", "S6 | -1.72 -0.97 1.55 | 0.02 0.02 -0.02 | 0.00 0.04 | -0.61 -0.62", "Mo1 | 1.67 -2.72 0.00 | -0.03 -0.01 0.00 | 0.05 -0.21 | 1.43 1.40", "Mo2 | -1.67 -2.72 0.00 | 0.03 -0.01 0.00 | -0.06 -0.20 | 1.43 1.40", "Mo3 | 3.23 -0.03 -0.01 | 0.00 -0.01 0.01 | 0.24 -0.02 | 1.39 1.38", "Mo4 | -3.23 -0.04 0.01 | 0.00 -0.01 -0.01 | -0.24 -0.01 | 1.40 1.38", "Mo5 | -1.67 2.84 0.00 | 0.00 0.00 0.00 | -0.50 0.53 | 1.32 1.29", "S7 | 0.00 -3.58 -1.51 | 0.00 -0.01 -0.01 | 0.00 0.01 | -0.67 -0.68"]}, "curves_in_HSE06": {"columns": "x | Q in u½Å | the cell's energy in eV above its own minimum, of v_Mo(0) | of v_Mo(-1). Brackets mark a point that the curve leaves out, as one charge's electrons are changing their state there or before it, and a dash one that wasn't obtained.", "points": ["-9.96 | -5.88 | 2.598 | 2.808", "-7.32 | -4.32 | 1.401 | 1.593", "-4.80 | -2.83 | 0.601 | 0.780", "-2.31 | -1.36 | 0.139 | 0.276", "0.00 | 0.00 | 0.000 | 0.027", "0.25 | 0.15 | 0.002 | 0.015", "0.50 | 0.29 | 0.006 | 0.007", "0.75 | 0.44 | 0.015 | 0.002", "1.00 | 0.59 | 0.026 | 0.000", "3.24 | 1.91 | 0.268 | 0.144", "5.56 | 3.28 | 0.760 | 0.608", "7.87 | 4.64 | 1.465 | 1.387", "10.59 | 6.25 | 2.493 | 2.552"]}, "repeats": {"HSE06_in_72_sites_at_one_k_point": {"level_above_valence_band_eV": 0.26, "distance_u½Å": 0.49, "relaxation_energies_eV": [0.02, 0.02], "barriers_eV": {"electron": "over 2.5", "hole": "1.0 to over 2.5, by where the extension begins"}, "sum_of_that_cell's_own_two_relaxation_energies_at_those_structures_eV": {"HSE06 in our DFT code": 0.034, "HSE06 in VASP 6.6.1, at 600 eV": 0.033, "the RPA on HSE06's orbitals, in our DFT code, for which one k-point is rough, above all in a narrow gap": 0.014}}, "HSE06_in_240_sites_at_one_k_point": {"level_above_valence_band_eV": 0.13, "distance_u½Å": 0.61, "relaxation_energies_eV": [0.03, 0.03], "barriers_eV": {"electron": "not found, as the level stops moving", "hole": 0.13}}, "hole's_barrier_in_HSE06_by_a_search_in_all_coordinates_eV": "0.13, by extrapolation"}, "host_crystal": {"primitive_cell_Å": ["3.1690 0.0000 0.0000", "-1.5845 2.7444 0.0000", "0.0000 0.0000 12.3240"], "supercell_matrix": [[4, 0, 0], [0, -1, -1], [3, 5, 0]], "nearest_image_Å": 12.7, "means_over_directions_in_r²SCAN": {"optical_permittivity": 11.87, "static_permittivity": 12.0, "mean_longitudinal_optical_phonon_meV": 49}, "masses_of_one_band_and_valley_in_HSE06": {"electron": {"density_of_states": 1.8, "harmonic_mean": 0.58}, "hole": {"density_of_states": 0.68, "harmonic_mean": 0.67}}}, "notes_on_the_results": {"notes_with_values_in_HSE06_unless_they_name_another_method": ["In the search for starts v_Mo(0) had another spin within 0.1 eV, so its spin is undecided.", "v_Mo(0) has opposed moments, and may be a broken-symmetry stand-in for its true spin state.", "In HSE06, DD-r²SCAN and HISS the level stops moving along the line before it reaches the conduction band. An excited state, which an extended curve may follow, or other motions could still take it there, so this doesn't show that electrons are captured slowly.", "In HSE06 a second electron changes its orbital between the two states, so a real capture probably passes through an excited state.", "In DD-r²SCAN the range of the hole's barrier includes an extension from a point at which two orbitals seem to mix, which tends to be too high."]}, "run_times": ["HSE06 relaxation and search for lower electronic states in our DFT code, 3 runs (119 atoms): 27 to 55 s each on one H200.", "HSE06 in our DFT code: both charges' relaxations, the points of both curves, and the searches for lower electronic states, 3 runs (71 to 239 atoms): 71 to 405 s each on one H200.", "HSE06 relaxation of the perfect supercell, and band edges in the primitive cell, in our DFT code, 3 runs (72 to 240 atoms): 12 to 20 s each on one H200.", "DD-r²SCAN in our DFT code: both charges' relaxations, the points of both curves, and the searches for lower electronic states (119 atoms): 245 s on one H200.", "DD-r²SCAN relaxation of the perfect supercell, and band edges in the primitive cell, in our DFT code (120 atoms): 14 s on one H200.", "HISS in our DFT code: both charges' relaxations, the points of both curves, and the searches for lower electronic states (119 atoms): 258 s on one H200.", "HISS relaxation of the perfect supercell, and band edges in the primitive cell, in our DFT code (120 atoms): 27 s on one H200.", "r²SCAN in our DFT code: both charges' relaxations, the points of both curves, and the searches for lower electronic states (119 atoms): 553 s on 32 vCPUs (AMD EPYC).", "r²SCAN relaxation of the perfect supercell, and band edges in the primitive cell, in our DFT code (120 atoms): 13 s on 32 vCPUs (AMD EPYC).", "HSE06 search for the two states' crossing in all coordinates, in our DFT code, 2 runs (119 atoms): 235 to 1,028 s each on one H200.", "two points in the RPA on HSE06's orbitals in our DFT code, in the small cell, 2 runs (71 atoms): 208 to 209 s each on one H200."]}